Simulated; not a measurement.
{"formula": "RbMo3Se3", "space_group": "P6_3/m", "property": "electric field gradients and quadrupole couplings", "method": {"name": "r²SCAN", "program": "dft", "known_error": "These runs use's own PAW data, which differ from the ground state's."}, "notes": ["The gradients are for atoms at rest. Vzz is the tensor's principal value of largest size. A coupling is the size of eQVzz/h, for the isotope's tabulated quadrupole moment Q (Stone, IAEA, INDC(NDS)-0833, 2021)."], "caution": "Some of these results are doubtful; see the notes after them.", "values": {"sites": {"Rb": {"Vzz_1e21_V_per_m2": 2.39, "asymmetry": 0.0, "Vzz_axis": "along c", "isotope": "87Rb", "quadrupole_coupling_size_MHz": 7.73, "highest_NQR_line_MHz": 3.87}, "Mo": {"Vzz_1e21_V_per_m2": -6.47, "asymmetry": 0.78, "isotope": "95Mo", "quadrupole_coupling_size_MHz": 3.44, "highest_NQR_line_MHz": 0.945}, "Se": {"Vzz_1e21_V_per_m2": -9.36, "asymmetry": 0.61}}}, "structure": {"cell": {"a": 9.424, "c": 4.493}, "sites": [["Rb", "2c", "1/3", "2/3", 0.25], ["Mo", "6h", 0.0277, 0.1734, 0.25], ["Se", "6h", 0.3471, 0.2907, 0.25]], "relaxed_in": "r²SCAN", "starting_structure": "a calculated one from the Materials Project"}, "ground_state": {"method": "r²SCAN", "program": "dft", "energy_above_hull_meV_per_atom": 0, "magnetic_order": "none"}, "notes_on_the_results": {"notes": ["At Mo and Se, a coarser mesh of k-points may change the gradient by up to a quarter, or by 0.04 × 10²¹ V/m² where it is small.", "The remaining notes are on the crystal's structure and ground state.", "The ground state's bands, in r²SCAN, touch or overlap only slightly, and that functional can close a real gap."]}, "run_times": {"this_property": ["r²SCAN single point with electric field gradients (14 atoms, 686 k-points): 1.8 min on 4 vCPUs (Intel Xeon).", "r²SCAN single point with electric field gradients on a coarser k-mesh as a check (14 atoms, 297 k-points): 48 s on 4 vCPUs (Intel Xeon).", "Together these used 10 vCPU-minutes."]}}